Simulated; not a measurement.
{"formula": "Sr2YAlCr2O7", "space_group": "Ima2", "property": "magnetocrystalline anisotropy and orbital moments", "method": {"name": "r²SCAN with spin–orbit coupling, in the projected form, by second variation, without the spins' canting", "program": "dft", "known_error": "Our tests hardly cover such a crystal, and so don't give its error. r²SCAN has no unique form for spins that can tilt. On 60 random magnets with small cells, in the DFT code but with older PAW data and coarser k-meshes, the spin–orbit part in its multicollinear form, which we trust less, differed from the projected form's by a median of 21%, and had the other sign for 6."}, "notes": ["These values belong to the calculated collinear order, which may well not be the real one, and another order would have others.", "Spin–orbit coupling is added to the collinear state by second variation. In r²SCAN the spin moments within atomic spheres are Cr ±2.68 μB. This calculation leaves out the U, so its moments and gap differ from the ground state's. Without spin–orbit coupling, and on a rough k-mesh, the gap is about 2.2 eV.", "The anisotropy is for 0 K, and includes the dipolar energy. We haven't tested the orbital moments against measurements.", "The remaining notes are on the crystal's structure and ground state.", "In our tests on oxides, the gap in r²SCAN with a U missed measured ones by 0.5 eV on average, and was about as often too wide as too narrow.", "r²SCAN+U can choose the wrong magnetic order, or give one to a crystal that really has none."], "caution": "Some of these results are doubtful; see the notes after them.", "values": {"anisotropy_constant_MJ_per_m3": 0.4, "anisotropy_energy_meV_per_magnetic_atom": 0.21, "easy_axis": "a", "hard_axis": "b", "direction_is_clear_of_the_known_error": null, "orbital_moments_μB": {"spins along a": {"Cr": -0.024}, "spins along c": {"Cr": -0.013}}}, "structure": {"cell": {"a": 22.187, "b": 5.613, "c": 5.465}, "sites": [["Sr", "8c", 0.1547, 0.0207, 0], ["Y", "4a", 0, 0, 0.0032], ["Al", "4b", 0.25, 0.5742, 0.9751], ["Cr", "8c", 0.0702, 0.5007, 0.0073], ["O", "4b", 0.25, 0.6625, 0.66], ["O", "8c", 0.0654, 0.2253, 0.2321], ["O", "8c", 0.0694, 0.7236, 0.2848], ["O", "8c", 0.1795, 0.0558, 0.5257]], "relaxed_in": "r²SCAN+U (U = 1 eV on Cr)", "starting_structure": "a calculated one from the Materials Project"}, "ground_state": {"method": "r²SCAN+U", "program": "dft", "energy_above_hull_meV_per_atom": 50, "magnetic_order": "antiferromagnetic"}, "notes_on_the_results": {"notes": ["In the calculated order, spins are opposed in all of the Cr–Cr pairs at 3.12 Å and in all at 3.92 Å. The real crystal's pattern can be another.", "These values may be far off, even in sign, since it is an insulator whose Cr has 3 of one spin's d orbitals, and none of the other's, over 80% full, but doesn't lie in an octahedron of anions.", "The easiest direction comes out as a. Spins along c cost 0.213 meV per magnetic atom more, and along b, the hardest, 0.223. The barrier between the first two is K = 0.40 MJ/m³. In our tests on insulators semilocal functionals have missed by as much as this K, so which direction is easiest is in some doubt.", "In meV per magnetic atom, the energy along c less that along a is made of +0.229 from spin–orbit coupling in second variation and −0.016 from the dipolar fields between the atoms (without a sample's shape). Half the change in each element's spin–orbit energy is Sr −0.001, Y −0.003, Al +0.000, Cr +0.234, O +0.000. That splits what two elements cause together equally between them, and would add up to the first part if second order were exact.", "Orbital moments are means over a site's atoms, projected on orthogonalised (Löwdin) atomic orbitals, in second variation, and positive where parallel to the atom's spin.", "The dipolar part is summed over the spin density of the run without spin–orbit coupling. It leaves out each atom's field on itself, taking an atom to be all the points that lie nearest to it. With touching spheres as the atoms, it would be +0.012 meV per magnetic atom, in place of −0.016.", "In its projected form, r²SCAN sees the spin density only along the direction that is being tested, so a tilt of the spins away from that direction has no exchange field. Symmetry lets the spins cant when they lie along some of these directions. The projected form leaves out the energy of that canting, which can exceed the whole anisotropy, and reverse its sign. Second variation in the multicollinear form, which includes canting but can also give an ion a false anisotropy, above all one of spin ½, would make the whole energy along c less that along a +0.166 meV per magnetic atom, in place of +0.213.", "The finest k-mesh has 200 points, with a smearing of 0.05 eV. The directions are compared by their free energies at that smearing. The PAW data and the cutoff, of 594 eV, are the defaults of the DFT code.", "The remaining notes are on the crystal's structure and ground state.", "The lowest calculated mixture of competing phases rests on the fitted energy of Cr, with which that metal's compounds are usually off by 0.1 eV for each of its atoms, and seldom by over 0.3. Alloys and other metal-rich compounds of Cr are left out in r²SCAN+U, and one of them might lower the mixture."]}, "run_times": {"this_property": ["r²SCAN single point (26 atoms, 25 k-points, spin-polarised): 35 s on 8 vCPUs (Intel Xeon).", "NumPy and SciPy, dipolar sum over the spin density: 22 s on 8 vCPUs (Intel Xeon).", "r²SCAN single point with force-theorem magnetic anisotropy, continued from the converged state, 3 runs (26 atoms, 25 k-points, spin-polarised): from 76 s to 5.5 min (200-point k-mesh for the non-self-consistent bands) on 8 vCPUs (Intel Xeon), summing to 12 min.", "Together these used 1.7 vCPU-hours."]}}